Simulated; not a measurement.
{"formula": "Na2UTe2O10", "space_group": "C2/m", "property": "refractive index and optical absorption", "method": {"name": "r²SCAN by independent particles, moved to HSE06's gap, without excitons, local fields, phonons or spin–orbit coupling", "program": "dft", "known_error": "In our tests on 54 crystals with direct gaps over 1.2 eV, it missed the refractive index measured below the gap by 3% on average, while Abbe numbers were about a quarter too high, and absorption near the edge was often only half the measured."}, "notes": ["The onsets share the error of HSE06's gap.", "Coordinates of k are in the reciprocal axes of the conventional cell.", "The remaining notes are on the crystal's structure and ground state.", "Where empty 5f levels set the gap, that in r²SCAN can be far narrower than a hybrid functional's, and we haven't tested it against measurement.", "With spin–orbit coupling a gap in r²SCAN is usually too narrow, so it needn't be nearer the real one than the gap without."], "caution": "Some of these results are doubtful; see the notes after them.", "structure": {"cell": {"a": 12.559, "b": 3.894, "c": 8.565, "beta": 91.88}, "sites": [["Na", "4i", 0.282, 0, 0.2128], ["U", "2a", 0, 0, 0], ["Te", "4i", 0.4337, 0, 0.6477], ["O", "4i", 0.0486, 0, 0.3109], ["O", "4i", 0.1435, 0, 0.9816], ["O", "4i", 0.2943, 0, 0.693], ["O", "4i", 0.416, 0, 0.422], ["O", "4i", 0.4997, 0, 0.8544]], "relaxed_in": "r²SCAN", "starting_structure": "a calculated one from the Open Quantum Materials Database"}, "values": {"refractive_index_at_long_wavelengths": 1.85, "electronic_permittivity": 3.43, "refractive_index_at_589_nm": 1.89, "refractive_index_at_589_nm_by_polarisation": {"at 23° from c": 1.85, "along b": 1.89, "at 21° from a": 1.92}, "birefringence_at_long_wavelengths": 0.073, "birefringence_at_589_nm": 0.068, "abbe_number": 30, "onset_of_direct_absorption_at_1_per_μm_eV": 4.07, "onset_above_band_gap_eV": 0.13, "onset_of_direct_absorption_at_10_per_μm_eV": 4.83, "direct_absorption_at_589_nm_per_μm": 0, "efficiency_of_an_ideal_solar_cell_0.5_μm_thick_by_direct_absorption_percent": 0.0}, "ground_state": {"method": "r²SCAN", "program": "dft", "energy_above_hull_meV_per_atom": 28, "magnetic_order": "none"}, "notes_on_the_results": {"notes": ["Every transition is moved up by 1.58 eV, which makes the least direct gap 4.02 eV, as in HSE06. The band gap in HSE06 is 3.94 eV, and without phonons nothing is absorbed between the two.", "The transition across r²SCAN's least direct gap, at a point near k = (0.25, 0, −0.28), is forbidden or nearly so: its Kane energy 2|p|²/m is under 0.01 eV. No transition at that point up to 3.0 eV higher has a mean Kane energy of 1 eV.", "Some polarisation reaches 1 per μm at 4.06 eV, and at 4.15 eV all of them do, a spread of 0.10 eV. The first polarisation lies at 23° from c and the last at 25° from a, 87° apart.", "Up to 11 eV, the mean ε₂, smoothed, has peaks of 0.58 at 4.4 eV, 2.2 at 5.7 eV, 2.2 at 7.0 eV and 2.2 at 7.9 eV.", "With an empty 5f shell, the real absorption can begin far under HSE06's gap. UO₃'s begins about 1 eV under it (Wei et al., Chem. Sci. 16, 6744, 2025), and uranyl salts absorb from 2.5 eV (Skrodzki et al., Sci. Rep. 8, 11629, 2018), though our HSE06 gives UO₂F₂ a gap of 5.0 eV. If p, d or f levels of uranium and Te form a band edge, spin–orbit coupling mixes them, which can brighten a weak or forbidden transition, though not one that parity forbids, and can shrink the spread between polarisations. r²SCAN misplaces the f levels of uranium, so the transitions from or to them are unreliable.", "Spin–orbit coupling, which is left out, narrows the least direct gap by 0.08 eV, and may move the onsets by as much.", "A uranyl group also absorbs light from about 2.5 eV (Skrodzki et al., 2018, Sci. Rep. 8, 11629), by an excitation within the group, which a band gap leaves out."]}, "run_times": {"this_property": ["HSE06 single point with band energies (15 atoms, 48 k-points, bands at 3 k-points): 82 s on 16 vCPUs (AMD EPYC).", "r²SCAN single point with independent-particle optics, 2 runs (15 atoms, 96 k-points): 31 s (1 k-point for the optics, 34 empty bands) and 6.3 min (58 empty bands) on 4 vCPUs (AMD EPYC).", "Together these used 49 vCPU-minutes."]}}